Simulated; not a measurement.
{"formula": "La2Y3Ge4", "space_group": "P2_1/c", "property": "relaxed structure and formation energy", "method": {"name": "r²SCAN", "program": "dft", "known_error": "On alloys and other crystals with few anions or none in our tests, it missed measured formation enthalpies by 0.05 eV per atom and volumes by 1.5% on average. Its competing phases and elements may have used any of our builds. Put on one zero, their energies agreed within 0.13 meV per atom in nine of ten, but about one magnetic run in fifty ended in another state."}, "notes": ["A learned potential took the relaxation's first steps, and DFT finished it. No distortion of lower symmetry was looked for, except any that an order of spins or orbitals brings, so the crystal may be unstable against one.", "The hull is built from a list of measured and predicted phases of these elements, in the same method. Most of those were relaxed by a learned potential and then loosely by DFT, which in a few left the potential's cell as it was.", "In our tests the cohesive energies of 22 transition metals missed by 0.4 eV per atom on average, and a compound carries its elements' errors in proportion.", "The states at the Fermi level are averaged over about 0.1 eV.", "A label such as Y1 counts that element's sites, in the structure's order.", "The formation energy is relative to double hcp La, hcp Y (ferromagnetic in r²SCAN, unlike the real metal; the moments lower that metal by about 40 meV per Y atom) and diamond Ge.", "Our list of phases has no other structure of this formula, so none was compared."], "caution": "Some of these results are doubtful; see the notes after them.", "values": {"formation_energy_eV_per_atom": -1.013, "energy_above_hull_meV_per_atom": 0, "cohesive_energy_eV_per_atom": 4.98, "band_gap_eV": 0.0, "states_at_fermi_level_per_eV_per_atom": 0.47, "unenhanced_sommerfeld_coefficient_mJ_per_K2_per_mol_of_atoms": 1.12, "density_g_per_cm3": 5.94, "volume_Å3_per_atom": 25.92, "magnetic_order": "ferromagnetic", "kind_of_order_is_decided_in_this_method": false, "net_moment_μB_per_formula_unit": 0.4, "dimensions_of_bonding": 3, "is_polar": false, "nearest_neighbours_Å": {"Ge–Ge": 2.81, "Y–Ge": 2.89, "La–Ge": 3.09}, "neighbours": {"La": "7 Ge at 3.09 to 3.54 Å and 4 Y at 3.63 to 3.86 Å", "Y1": "6 Ge (2 at 3.08, 2 at 3.10 and 2 at 3.11 Å), 4 Y (2 at 3.50 and 2 at 3.59 Å) and 4 La (2 at 3.67 and 2 at 3.69 Å)", "Y2": "6 Ge at 2.89 to 3.08 Å, 2 Y at 3.50 and 3.59 Å and 2 La at 3.63 and 3.86 Å", "Ge1": "1 Ge at 2.81 Å, 5 Y at 3.02 to 3.11 Å and 3 La (1 at 3.11, 1 at 3.32 and 1 at 3.39 Å)", "Ge2": "4 Y at 2.89 to 3.08 Å, 4 La at 3.09 to 3.54 Å and 1 Ge at 3.56 Å"}, "lowest_mixture_of_other_formulas": [{"formula": "La4Ge3", "space_group": "I-43d", "share_of_atoms": 0.389, "formation_energy_eV_per_atom": -0.974, "structure_is_by_analogy": true}, {"formula": "Y4Ge3", "space_group": "I-43d", "share_of_atoms": 0.389, "formation_energy_eV_per_atom": -1.013, "structure_is_by_analogy": true}, {"formula": "YGe", "space_group": "Cmcm", "share_of_atoms": 0.222, "formation_energy_eV_per_atom": -0.977, "structure_is_from": "the Materials Project"}], "energy_above_that_mixture_meV_per_atom": -24}, "structure": {"cell": {"a": 8.118, "b": 7.934, "c": 7.82, "beta": 112.11}, "sites": [["La", "4e", 0.3032, 0.1811, 0.437], ["Y", "2a", 0, 0, 0], ["Y", "4e", 0.2628, 0.6603, 0.2704], ["Ge", "4e", 0.0033, 0.1273, 0.6266], ["Ge", "4e", 0.4078, 0.5405, 0.6695]], "relaxed_in": "r²SCAN", "before_relaxation": {"source": "a calculated one from the Alexandria database", "space_group": "P2_1/c", "cell": {"a": 8.062, "b": 7.97, "c": 7.786, "beta": 111}, "sites": [["La", "4e", 0.3052, 0.1805, 0.4335], ["Y", "2a", 0, 0, 0], ["Y", "4e", 0.2582, 0.6642, 0.2628], ["Ge", "4e", 0.0058, 0.1294, 0.6301], ["Ge", "4e", 0.4118, 0.5404, 0.6611]]}}, "notes_on_the_results": {"notes": ["The relaxed crystal is itself among the listed phases, one from Alexandria.", "The magnetic order is undecided, since no order with opposed spins was tried. DFT often gives a metal weak moments that the real one lacks, so this one's may not be real."]}, "run_times": {"relaxation_and_ground_state": ["The learned potential PET-MAD, first guess at the structure, which DFT may not use (18 atoms): 13 s on 4 vCPUs (Intel Xeon).", "r²SCAN single point (18 atoms, 3×3×3 k-mesh, spin-polarised): 38 s on 4 vCPUs (AMD EPYC).", "r²SCAN single point, 4 runs (18 atoms): from 9 s (72 k-points, light settings) to 60 s (192 k-points, spin-polarised) on 16 vCPUs (AMD EPYC), summing to 1.9 min.", "r²SCAN relaxation (18 atoms, 90 k-points, spin-polarised, 8 steps): 1.9 min on 16 vCPUs (AMD EPYC).", "r²SCAN single point with band energies (18 atoms, 192 k-points, bands at 180 k-points, spin-polarised): 1.9 min on 16 vCPUs (AMD EPYC).", "Together these used 94 vCPU-minutes."]}}